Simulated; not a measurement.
{"formula": "Cs2ThBr8", "space_group": "C2/m", "property": "electric field gradients and quadrupole couplings", "method": {"name": "r²SCAN+rVV10", "program": "dft", "known_error": "In our tests on 74 crystals, 83 quadrupole couplings of various elements lay typically 10% from the measured ones, and within 25% four times in five, though small ones can be far off."}, "notes": ["The gradients are for atoms at rest. Vzz is the tensor's principal value of largest size. A coupling is the size of eQVzz/h, for the isotope's tabulated quadrupole moment Q (Stone, IAEA, INDC(NDS)-0833, 2021). A site's number counts its element's sites in the structure's order.", "Spin–orbit coupling is left out, which can move the gradients at and beside Th. In our tests it moved some heavy elements' by next to nothing, and Bi's in Bi₂Se₃ by over half.", "We haven't compared a gradient at Th with measurement, so the known error doesn't cover it.", "The remaining notes are on the crystal's structure and ground state.", "The gap of a halide in r²SCAN+rVV10 is typically 25 to 35% too narrow, by our tests."], "caution": "Some of these results are doubtful; see the notes after them.", "values": {"sites": {"Cs": {"Vzz_1e21_V_per_m2": -6.0, "asymmetry": 0.64, "isotope": "133Cs", "quadrupole_coupling_size_MHz": 0.498, "highest_NQR_line_MHz": 0.102}, "Th": {"Vzz_1e21_V_per_m2": -14.8, "asymmetry": 0.09, "isotope": "229Th", "quadrupole_coupling_size_MHz": 1111, "highest_NQR_line_MHz": 333}, "Br1": {"Vzz_1e21_V_per_m2": -11.5, "asymmetry": 0.93, "Vzz_axis": "along b", "isotope": "79Br", "quadrupole_coupling_size_MHz": 86.1, "highest_NQR_line_MHz": 48.8}, "Br2": {"Vzz_1e21_V_per_m2": 95.3, "asymmetry": 0.12, "Vzz_axis": "towards a neighbouring Br", "isotope": "79Br", "quadrupole_coupling_size_MHz": 712, "highest_NQR_line_MHz": 357}, "Br3": {"Vzz_1e21_V_per_m2": 6.03, "asymmetry": 0.29, "Vzz_axis": "towards a neighbouring Th", "isotope": "79Br", "quadrupole_coupling_size_MHz": 45.0, "highest_NQR_line_MHz": 22.8}}}, "structure": {"cell": {"a": 11.629, "b": 11.001, "c": 8.742, "beta": 120.1}, "sites": [["Cs", "4i", 0.2149, 0, 0.614], ["Th", "2a", 0, 0, 0], ["Br", "4i", 0.279, 0, 0.2548], ["Br", "4i", 0.4348, 0, 0.0715], ["Br", "8j", 0.0285, 0.1748, 0.7815]], "relaxed_in": "r²SCAN+rVV10", "starting_structure": "a calculated one from the Alexandria database"}, "ground_state": {"method": "r²SCAN+rVV10", "program": "dft", "energy_above_hull_meV_per_atom": 89, "magnetic_order": "none"}, "notes_on_the_results": {"notes": ["By Löwdin's projections, Br1's p orbital along the axis of Vzz holds 1.87 electrons, and the two across it 1.73 each on average; Br2's p orbital along the axis of Vzz holds 1.15 electrons, and the two across it 1.93 each on average; Br3's p orbital along the axis of Vzz holds 1.73 electrons, and the two across it 1.82 each on average. These counts move charge from anions to cations, so they compare only between sites with like neighbours, and to about 0.03 electron. In our tests such counts followed large changes of a gradient, but not always those of about 10%.", "Where the asymmetry is near 1, Vzz's sign and axis say little."]}, "run_times": {"this_property": ["r²SCAN+rVV10 single point with electric field gradients (11 atoms, 80 k-points): 13 s on 16 vCPUs (Intel Xeon).", "r²SCAN+rVV10 single point (11 atoms, 80 k-points): 12 s on 16 vCPUs (Intel Xeon).", "Together these used 6.7 vCPU-minutes."]}}